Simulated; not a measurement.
{"material": "amorphous C₈₅Si₁₅ at 2.808 g/cm³", "nominal_atomic_percent": {"C": 85.0, "Si": 15.0}, "how_its_cells_were_made": "Learned potentials (NEPs) cooled 6 melts of about 100 atoms (starting temperature 4700 to 5000 K) at 160 to 690 K/ps, at the stated density. Of several coolings of each, the amorphous one of lowest energy was annealed by the learned potential PET-MAD. The amorphous ones were 5 from NEP89. VASP, in r²SCAN+rVV10 without spin, then relaxed each glass's atoms at 0 K. Springs hindered gas molecules from forming while it was hot. The density is an input. So fast a quench leaves far more dangling bonds than a real film has, and the composition may really crystallise or unmix.", "remarks": ["Some of these results are doubtful; see the notes after them."], "cell": "Number 2 of 5. One cell's values scatter about the glass's.", "atoms_in_the_cell": {"C": 85, "Si": 15}, "structure": {"method": "A learned potential's quench, last relaxed in r²SCAN+rVV10 by our DFT code.", "cubic_cell_side_angstrom": 9.483, "positions_angstrom": {"C": [[0.8, 3.82, 7.35], [6.44, 9.14, 3.47], [0.6, 4.42, 0.26], [6.79, 1.27, 6.49], [8.83, 9.37, 7.71], [5.08, 4.79, 3.56], [3.24, 4.75, 8.24], [4.12, 3.96, 6.01], [0.99, 7.15, 1.23], [6.5, 0.72, 7.88], [4.87, 8.2, 6.66], [8.86, 6.97, 8.37], [7.65, 3.14, 7.89], [0.32, 8.33, 1.09], [2.74, 3.49, 5.47], [4.87, 1.25, 4.78], [1.91, 4.52, 2.35], [6.6, 3.08, 0.59], [1.92, 4.66, 5.44], [4.22, 3.86, 0.68], [5.47, 3.99, 8.16], [8.94, 8.25, 4.23], [6.43, 2.41, 1.91], [8.08, 6.85, 0.15], [4.04, 7.77, 2.22], [4.15, 9.39, 4.69], [5.91, 7.91, 5.6], [8.9, 2.22, 0.39], [6.22, 5.18, 2.94], [9.41, 5.77, 6.26], [2.56, 3.02, 2.28], [4.12, 3.8, 7.54], [2.63, 5.83, 7.66], [6.18, 6.59, 2.55], [6.64, 6.61, 9.41], [8.9, 0.9, 0.74], [2.75, 5.9, 6.19], [2.04, 6.82, 8.46], [5.48, 3.7, 0.03], [4.84, 7.15, 3.35], [1.13, 1.36, 5.17], [8.01, 2.28, 6.67], [4.32, 8.02, 9.17], [3.36, 8.94, 2.32], [8.32, 8.13, 1.04], [4.18, 5.85, 4.09], [5.25, 3.43, 4.07], [4.6, 7.41, 0.93], [5.26, 8.35, 4.22], [4.62, 1.06, 1.22], [3.6, 9.24, 9.16], [3.72, 8.85, 6.12], [2.19, 2.23, 4.84], [4.16, 5.54, 5.7], [7.72, 2.85, 9.26], [0.28, 4.63, 8.31], [9.24, 5.83, 7.67], [1.84, 6.5, 0.38], [3.17, 4.55, 0.1], [0.52, 4.44, 6.0], [5.83, 6.77, 1.06], [1.85, 0.97, 1.1], [1.31, 2.52, 7.51], [6.61, 3.94, 7.43], [5.65, 1.87, 5.72], [1.66, 2.33, 1.3], [6.09, 6.74, 8.1], [2.51, 1.88, 7.75], [7.56, 0.1, 8.46], [3.0, 0.19, 3.56], [7.73, 9.45, 0.52], [2.95, 1.94, 3.58], [0.01, 8.17, 7.9], [4.47, 2.18, 3.7], [5.46, 3.39, 5.5], [3.94, 3.18, 1.78], [3.8, 2.36, 7.89], [1.46, 7.99, 7.66], [4.89, 2.19, 2.2], [6.59, 4.34, 6.01], [3.25, 0.31, 1.1], [0.55, 2.98, 0.69], [2.0, 5.03, 0.82], [0.65, 0.22, 0.99], [5.0, 7.61, 7.98]], "Si": [[6.35, 0.54, 1.8], [2.64, 0.02, 7.64], [2.11, 7.66, 5.91], [5.95, 6.11, 6.29], [8.25, 3.61, 5.34], [4.9, 1.2, 8.79], [7.67, 7.85, 2.85], [7.05, 3.52, 3.24], [0.02, 6.51, 4.6], [2.28, 5.64, 3.77], [9.39, 4.58, 3.09], [9.13, 5.73, 1.21], [1.19, 9.19, 4.36], [7.36, 9.15, 5.18], [0.09, 1.36, 6.79]]}}, "density": {"method": "It's an input.", "g_per_cm3": 2.81}, "pressure": {"method": "The static pressure at that density, in r²SCAN+rVV10 by our DFT code.", "known_error": "It was within 1.5 GPa of VASP's in 19 films. It depends on the quench, and isn't a prediction of a deposited film's stress.", "gpa": 3.6}, "thermal_conductivity": {"method": "Calculated by the harmonic theory of Allen and Feldman, in r²SCAN+rVV10 without spin, by our plane-wave PAW DFT code. That relaxed the cell's atoms again at its volume, to 0.003 eV/Å, and found its force constants by perturbation theory, at 500 eV and the k-point (¼, ¼, ¼). They were interpolated to 4×4×4 wavevectors. The long-ranged forces of the Born charges are left out in this cell, where the filled and empty levels at that k-point, which may be a defect's, lie within 0.5 eV, and the levels there are smeared by 0.05 eV. A mode's diffusivity sums its couplings to the others by the heat flux, and we gave that sum's delta function a Gaussian's standard deviation of 2.4 meV, which is four spacings of the lower half of the modes. The modes have Bose–Einstein statistics, and the structure is frozen at every temperature. Anharmonicity, the long free paths of sound waves, any electrons' heat and a film's interfaces are left out.", "known_error": "It failed its check, and can read far too low. For 17 films of silicon nitride, silicon and carbon at room temperature, it gave a median 0.7 of the measured value, and 0.4 to 1.0 for eight in ten. It told them apart no better than one constant does. Hydrogenated silicon came out at a third of the measured value, and a bulk diamond-like carbon at under a tenth. Three carbon films read 0.8 to 1.5 at room temperature, and 0.4 to 0.9 at 100 K.", "cautions": ["Some of these results are doubtful; see the notes after them."], "at_300_k_w_per_m_k": 1.43, "along_x_y_and_z_at_300_k_w_per_m_k": [1.34, 1.49, 1.46], "by_temperature_w_per_m_k": {"100 K": 0.421, "150 K": 0.73, "200 K": 1.01, "250 K": 1.24, "300 K": 1.43, "400 K": 1.69, "500 K": 1.86, "600 K": 1.97}, "notes_on_the_results": {"cautions": ["In this cell, halving or doubling the Gaussian changes the value at 100 K by 27%."]}}, "notes_on_the_results": {"remarks": ["1 of the 6 melts ended with crystallites or stacked layers, and is left out."]}, "run_times": ["r²SCAN+rVV10 relaxation, perturbation theory and Allen–Feldman sums in our DFT code (100 atoms): 313 s on 16 vCPUs (AMD EPYC)."]}